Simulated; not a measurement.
{"title": "Diffusion of Re through Hf, by vacancies", "series": ["Guests in Hf, on the host's site", "Re in elemental metals, on the host's site"], "method": "Plane-wave PAW DFT in our DFT code, in a neutral periodic cell of the ideal crystal, of fixed size, at 0 K, with no zero-point energy or spin–orbit coupling. The learned potential PET-MAD-S 1.6 proposed starting structures, and gives none of the values. r²SCAN relaxed them with quicker settings: a 2×2×2 k-mesh, a smearing of 0.2 eV, coarser grids, larger cores for a host's late metals, and plane waves that fade out around 390 eV. r²SCAN's energies are single points at those structures, on a 5×5×5 mesh (interpolated from a coarser one) with that cutoff at 450 eV and a search for lower electronic and magnetic states, and are extrapolated from a smearing of 0.1 eV to none. PBEsol, RPBE and optB86b-vdW gave single points on the coarse mesh, with spin only where r²SCAN has moments and with those structures stretched to each one's own lattice, and take r²SCAN's correction for the mesh.", "search": "The potential found 13 forms and tried 89 paths between them. r²SCAN then made 15 relaxations, screened the saddles that could matter by single points, and made 11 climbing-image elastic bands, from bent starts. No saddle's vibrations were calculated. The search allows one vacancy, within 5.7 Å of the guest, and at most one host atom on a wrong site, so it leaves out clusters of vacancies. This is diffusion through the perfect lattice, while in a real film grain boundaries are often much faster.", "definitions": "The migration barrier is the highest saddle of the lowest path found on which the guest can travel without end, over the defect's lowest form. The pair has to travel as a whole, so the vacancy must also get round the guest, or leave it and come back. A binding energy is positive where the two attract. The activation energies are the highest saddle over the lone guest on its site, with and without the cost of making the vacancy, and hold at low temperature while few guests are paired. But where a vacancy costs less than the binding energy, most guests on these sites are paired in equilibrium, so the one with equilibrium vacancies counts from the pair, and equals the migration barrier. Clusters aren't allowed for. A guest that prefers another sort of site has to pay that difference too. A removed host atom joins the host. A relaxation volume is by how much the defect would swell the crystal at a fixed shape (which the bulk modulus also assumes), and directions are on the conventional cell's three axes.", "known_errors": "Against measurements, the main method's activation energies were 7% off on average (0.23 eV, and at worst 32% too low, for Pt in Pt) for self-diffusion in 9 metals, and 6% off on average (0.22 eV, and at worst 17% too high, for Al in Zr) for 14 solutes in Ni, W, Ti and Zr. Differences between guests in one host were off by 0.28 eV, which is 74% of their mean size, and 10 of the 11 over 0.3 eV had the right sign. That misses our mark for the differences. The barrier wasn't checked apart from the other terms. In tests, a final mesh 1.6 times as dense moved 9 barriers by 0.01 eV on average (0.4% of their size, and 0.03 eV at most), and 21 vacancies' formation energies by 0.03 eV on average (1.4% of their size, and 0.13 eV at most). Cells of twice the size moved 14 barriers by 0.09 eV on average (3.0% of their size, and 0.39 eV at most), and 12 vacancies' formation energies by 0.07 eV on average (2.3% of their size, and 0.29 eV at most). VASP in our DFT code's place moved 7 barriers by 0.01 eV on average (0.3% of their size, and 0.02 eV at most), and 4 vacancies' formation energies by 0.01 eV on average (0.3% of their size, and 0.02 eV at most). The search can miss a lower path or form. Of 53 routes that a test searched again, twice as hard and with other potentials, 4 ended with a saddle or a resting form over 0.1 eV lower, and 2 with one that much higher, by up to 23% of the barrier. Binding energies are less sure in proportion. The denser mesh moved 7 of them by 0.03 eV on average (9% of their size, and 0.06 eV at most), and the larger cells moved 10 by 0.04 eV (10%, and 0.14 eV at most).", "host": {"name": "Hf", "structure": "hexagonal close-packed", "space_group": "P6_3/mmc (194)", "r²SCAN lattice constants, Å": [3.199, 3.199, 5.047], "r²SCAN bulk modulus, GPa": 110, "supercell": "96 sites, at least 12.79 Å from their images"}, "values": {"migration barrier, eV": {"r²SCAN": 1.03, "PBEsol": 0.96, "RPBE": 0.92, "optB86b-vdW": 0.93}, "vacancy's formation energy, eV": {"r²SCAN": 2.52, "PBEsol": 2.35, "RPBE": 2.24, "optB86b-vdW": 2.32}, "activation energy with equilibrium vacancies, eV": {"r²SCAN": 3.33, "PBEsol": 3.11, "RPBE": 3.0, "optB86b-vdW": 3.06}, "binding energy of the lowest pair, eV": {"r²SCAN": 0.22, "PBEsol": 0.2, "RPBE": 0.17, "optB86b-vdW": 0.19}, "activation energy at a fixed concentration of vacancies, eV": {"r²SCAN": 0.81, "PBEsol": 0.76, "RPBE": 0.76, "optB86b-vdW": 0.74}, "r²SCAN binding energy of a pair 5.54 Å apart, partly with the quicker settings, eV": -0.03, "the path's highest hop that moves the guest": {"in which": "the guest moves 3.76 Å", "its top over the lowest pair, eV": {"r²SCAN": 1.03, "PBEsol": 0.96, "RPBE": 0.92, "optB86b-vdW": 0.93}}, "directions": "That barrier is for travel within the (0 0 1) plane or any equivalent. A vacancy that goes further than 5.7 Å from the guest wasn't tried, and might open more directions at that barrier.", "migration barrier in all three dimensions (an upper bound), eV": {"r²SCAN": 1.19, "PBEsol": 1.1, "RPBE": 1.02, "optB86b-vdW": 1.05}, "agreement": "r²SCAN, PBEsol, RPBE and optB86b-vdW put the migration barrier from 0.92 to 1.03 eV, a spread of 11% of r²SCAN's value."}, "rates": {"about": "Each is log₁₀ of a rate in s⁻¹, as ν exp(−E/kT) with that functional's energy. ν is 1.3 THz, the frequency in a sine-shaped well of the limiting hop's r²SCAN height, length and mass. That leaves out the entropy and the number of equivalent hops, which can add two or more decades, and an error of 0.1 eV is 0.75 decades at 400 °C.", "one pair's passages over the highest saddle": {"100 °C": {"r²SCAN": -1.8, "PBEsol": -0.8, "RPBE": -0.4, "optB86b-vdW": -0.4}, "400 °C": {"r²SCAN": 4.4, "PBEsol": 5.0, "RPBE": 5.2, "optB86b-vdW": 5.2}, "800 °C": {"r²SCAN": 7.3, "PBEsol": 7.6, "RPBE": 7.8, "optB86b-vdW": 7.8}}, "one guest atom's, with equilibrium vacancies": {"100 °C": {"r²SCAN": -32.8, "PBEsol": -29.9, "RPBE": -28.4, "optB86b-vdW": -29.2}, "400 °C": {"r²SCAN": -12.8, "PBEsol": -11.2, "RPBE": -10.3, "optB86b-vdW": -10.8}, "800 °C": {"r²SCAN": -3.5, "PBEsol": -2.5, "RPBE": -2.0, "optB86b-vdW": -2.2}}}, "the lowest form, in r²SCAN": {"form": "The guest is on a site of Hf, 0.51 Å from its centre. Empty site: Hf (3.5 Å from the guest).", "guest's nearest atoms' distances, Å": {"Hf": [2.78, 2.79, 2.85, 2.85, 2.9, 2.9, 3.32, 3.32, 3.35, 3.35, 3.39]}, "guest's moment, μB": 0.0, "relaxation volume, Å³": -18.4, "atoms around the guest (x y z from it, Å)": "Hf -2.77 -0.26 0.02; Hf -1.16 2.53 0.02; Hf 0.61 1.47 2.37; Hf -0.97 -1.26 2.37; Hf 0.48 1.53 -2.42; Hf -1.08 -1.18 -2.42; Hf -1.18 -3.10 -0.02; Hf 2.10 2.58 -0.02; Hf 3.34 -0.15 0.14; Hf 1.81 -2.82 0.14; Hf 2.02 -1.17 -2.46"}, "the highest saddle, in r²SCAN": {"on a hop in which": "the guest moves 3.76 Å", "guest's nearest atoms' distances, Å": {"Hf": [2.5, 2.93, 2.97, 2.98, 3.03, 3.11, 3.22]}, "guest's moment, μB": 0.0, "relaxation volume, Å³": -18.1, "atoms around the guest (x y z from it, Å)": "Hf 0.19 2.49 0.03; Hf 0.22 -1.50 -2.51; Hf 0.22 -1.50 2.56; Hf -1.35 1.21 -2.37; Hf -1.35 1.21 2.43; Hf 0.18 -3.11 0.02; Hf 1.78 1.24 -2.39; Hf 1.79 1.25 2.46"}, "path": {"about": "Energies here are r²SCAN's with the quicker settings, over form A, which is the lowest with the final ones. These hops can be repeated without end, and each round advances the guest by 2.77 Å along [1 2 0] on average.", "forms": {"A": {"energy, eV": 0.0, "form": "The guest is on a site of Hf, 0.51 Å from its centre. Empty site: Hf (3.5 Å from the guest)."}, "B": {"energy, eV": 0.06, "form": "The guest is on a site of Hf, 0.6 Å from its centre. Empty site: Hf (3.7 Å from the guest)."}, "C": {"energy, eV": 0.05, "form": "The guest is on a site of Hf, 0.46 Å from its centre. Empty site: Hf (3.2 Å from the guest)."}}, "hops": [{"from": "A", "to": "B", "in which": "an atom of Hf moves 2.8 Å", "top, eV": 0.22}, {"from": "B", "to": "C", "in which": "an atom of Hf moves 2.67 Å", "top, eV": 0.25}, {"from": "C", "to": "B", "in which": "the guest moves 3.76 Å", "top, eV": 1.04}, {"from": "B", "to": "A", "in which": "an atom of Hf moves 2.8 Å", "top, eV": 0.22}]}, "run_times": ["r²SCAN relaxation of the perfect supercell, in our DFT code (96 atoms): 105 s on 16 vCPUs (AMD EPYC).", "r²SCAN single points at the full cutoff, on the fine mesh with a search for lower electronic states, and on the coarse mesh, in our DFT code, 2 runs (95 to 96 atoms): 726 to 1,022 s each on 32 vCPUs (AMD EPYC).", "single points in PBEsol, RPBE, optB86b-vdW, in our DFT code, 2 runs (95 to 96 atoms): 351 to 683 s each on 8 vCPUs (AMD EPYC).", "relaxations of a reference crystal or molecule in each functional, in our DFT code, 4 runs (2 atoms): 7 to 24 s each on 8 vCPUs (AMD EPYC).", "a search for forms and paths with the learned potential PET-MAD-S 1.6, which only proposes structures (95 atoms): 559 s on 8 vCPUs (Intel Xeon).", "a stretch of the search for the lowest path, which is many r²SCAN relaxations and elastic bands, in our DFT code (95 atoms): 566 s on one H100.", "r²SCAN single points at the full cutoff, on the fine mesh with a search for lower electronic states, and on the coarse mesh, in our DFT code, 5 runs (95 to 96 atoms): 58 to 71 s each on one H100.", "single points in PBEsol, RPBE, optB86b-vdW, in our DFT code, 2 runs (95 to 96 atoms): 15 to 43 s each on one H100.", "a search for single sites' forms with the learned potential PET-MAD-S 1.6, which only proposes structures, 2 runs (95 to 96 atoms): 61 to 109 s each on 4 vCPUs (AMD EPYC, Intel Xeon).", "r²SCAN relaxations of one site, in our DFT code, 2 runs (95 to 96 atoms): 364 to 628 s each on 8 vCPUs (AMD EPYC, AMD EPYC 9755)."]}